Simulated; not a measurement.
{"formula": "Sc8CO3N3", "space_group": "R-3m", "property": "surface energy and work function", "of": {"face": "(1 0 -1 1)", "terminations": ["half a plane of O2N, with 4 Sc at 1.34 Å beneath it as cut", "half a plane of O2N, with 4 Sc at 1.34 Å beneath it as cut"]}, "method": {"name": "r²SCAN on a slab", "program": "dft", "known_error": "In our r²SCAN tests, work functions were 0.2 eV too low on average and up to 0.7 (37 faces of 16 crystals), and five elements' mean surface energies within 21% of measurement; compounds' are untested."}, "notes": ["The surface stress is rough: in our test on one face of a metal, it went from 0.8 to 1.9 N/m with the mesh and the thickness.", "The cut leaves half of one plane on each side, and a face that ends in a whole plane can have very different values.", "The slab's two sides end in the same planes, but their atoms may lie differently, so its energy and stress are their means, and any pair of numbers has one for each.", "The slab is bare and stoichiometric. A learned potential (PET-OMat) chose its cut and starting positions, from which r²SCAN relaxed it, with its middle held. A reconstruction may have been missed, and no other thickness was tried."], "values": {"mean_surface_energy_J_per_m2": 2.21, "work_function_eV": [4.58, 4.67], "mean_tensile_surface_stress_averaged_over_directions_N_per_m": -1.3, "outer_atoms_move_out_from_slab_middle_A": [{"N": -0.31, "O": -0.39}, {"N": -0.29, "O": -0.37}]}, "structure": {"cell": {"a": 6.368, "c": 15.657}, "sites": [["Sc", "6c", 0, 0, 0.2446], ["Sc", "18h", 0.1614, 0.8386, 0.0828], ["C", "3a", 0, 0, 0], ["O", "9e", 0.5, 0, 0], ["N", "9d", 0.5, 0, 0.5]], "relaxed_in": "r²SCAN", "starting_structure": "a calculated one from the Alexandria database", "slab": {"atoms": 60, "thickness_A": 10.4, "surface_cell": {"a": 6.37, "b": 11.07, "gamma": 90.0}}}, "ground_state": {"method": "r²SCAN", "program": "dft", "energy_above_hull_meV_per_atom": 15, "magnetic_order": "none"}, "notes_on_the_results": {"notes": ["The cut breaks 28.4 Sc–Sc (3.19 to 3.28 Å), 17.0 Sc–O (2.27 to 2.30 Å) and 8.5 Sc–N (2.21 to 2.24 Å) bonds per nm², for the two new faces together.", "Another cut of this face gives 2.4 J/m², as the mean of its two sides.", "Another cut of this face gives 2.19 J/m²."]}, "run_times": {"this_property": ["The learned potential PET-OMat, first guess at the structure, which DFT may not use (15 atoms): 5 s on 4 vCPUs (AMD EPYC).", "The learned potential PET-OMat, screening and relaxations of candidate slabs, 3 runs (at most 112 atoms): from 31 s (1 face) to 2.3 min (13 faces) on 16 vCPUs, summing to 3.9 min.", "r²SCAN relaxation in a fixed cell, 5 runs (cell with vacuum): from 14 s (30 atoms, 36 k-points, 6 steps) to 3.7 min (60 atoms, 24 k-points, 6 steps) on 16 vCPUs, summing to 9.5 min.", "r²SCAN single point, 9 runs: from 19 s (30 atoms, 81 k-points, cell with vacuum) to 2.1 min (60 atoms, 45 k-points, cell with vacuum) on 16 vCPUs, summing to 8.5 min.", "Together these used 5.8 vCPU-hours.", "These runs were for 5 cuts of its faces together."]}}